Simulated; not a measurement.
{"series": "adsorption of a growth species, as the crystal changes (reaction: GaCl(g) → GaCl*; face: (000-1)-2×2 with metal adatoms; cover: none)", "what_changes": "the crystal", "about": "These values are gathered from the members' own records, and the series may have further members that aren't given here. A pair of members is compared in the methods that have both. The methods disagree on it if two put it in opposite orders, each by more than any stated margin, and it's otherwise too close to tell if one is within that margin. Signs are counted likewise. A percentage is null where the mean size is within the margin. Agreement between methods doesn't show that they're right.", "quantities": [{"quantity": "the adsorption energy, in eV", "methods_and_checks": ["Plane-wave PAW DFT on slabs in the DFT code, with no zero-point terms. A learned potential proposed the structures, r²SCAN+rVV10 converged them, and any other method is a single point on those. This sort of step hasn't been checked against measurements. Where 17 of our saddles' energies from the gas were set against experiments, mostly for small molecules on silicon and metals, r²SCAN+rVV10 was off by 0.38 eV on average (70% of their mean size), and too low in 16. On the same structures the error was 0.30 eV (55%) in rev-vdW-DF2, 0.28 eV (51%) in RPBE. RPBE has no dispersion term, so can put a state that dispersion binds, as it does a large adsorbed molecule, far too high. The methods' agreement is therefore also counted without it."], "members": [{"member": "AlN", "note": "Its own record lists a doubt. It opens a bond of the surface's as it binds.", "r²SCAN+rVV10": -1.55, "HSE06-D3(BJ)": -1.68, "rev-vdW-DF2": -1.17, "RPBE": -0.68, "ωB97M-V": -1.4}, {"member": "GaN", "note": "Its own record lists a doubt. It opens a bond of the surface's as it binds.", "r²SCAN+rVV10": -2.55, "HSE06-D3(BJ)": -2.86, "rev-vdW-DF2": -2.27, "RPBE": -1.81}, {"member": "InN", "note": "Its own record lists a doubt. It opens a bond of the surface's as it binds.", "r²SCAN+rVV10": -3.38, "HSE06-D3(BJ)": -3.65, "rev-vdW-DF2": -2.79, "RPBE": -2.27}], "agreement": {"margin": 0.03, "all methods but RPBE": {"on_each_member's_sign": {"agree": 3, "disagree": 0}, "on_each_pair's_order": {"agree": 3, "disagree": 0}}, "all methods": {"on_each_member's_sign": {"agree": 3, "disagree": 0}, "on_each_pair's_order": {"agree": 3, "disagree": 0}}, "HSE06-D3(BJ) against r²SCAN+rVV10": {"on_each_member's_sign": {"agree": 3, "disagree": 0}, "on_each_pair's_order": {"agree": 3, "disagree": 0}, "mean_difference": -0.237, "mean_absolute_difference_as_percent_of_the_mean_size": 9.5, "mean_absolute_difference_in_changes_between_members_as_percent_of_their_mean_size": 9.8}, "rev-vdW-DF2 against r²SCAN+rVV10": {"on_each_member's_sign": {"agree": 3, "disagree": 0}, "on_each_pair's_order": {"agree": 3, "disagree": 0}, "mean_difference": 0.417, "mean_absolute_difference_as_percent_of_the_mean_size": 16.7, "mean_absolute_difference_in_changes_between_members_as_percent_of_their_mean_size": 16.9}, "RPBE against r²SCAN+rVV10": {"on_each_member's_sign": {"agree": 3, "disagree": 0}, "on_each_pair's_order": {"agree": 3, "disagree": 0}, "mean_difference": 0.907, "mean_absolute_difference_as_percent_of_the_mean_size": 36.4, "mean_absolute_difference_in_changes_between_members_as_percent_of_their_mean_size": 20.2}}}]}